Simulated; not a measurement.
{"material": "amorphous Si₄₂Hf₃₂Ge₂₆ oxide", "nominal_atomic_percent": {"Ge": 8.67, "Hf": 10.67, "O": 66.67, "Si": 14.0}, "how_its_cells_were_made": "The learned potential PET-MAD-S 1.6 cooled 6 melts of about 100 atoms (starting temperature 4200 to 4500 K) at 92 to 99 K/ps, with its pressure corrected to DFT's, to 45% of their starting temperature, and then to 300 K in a few ps. VASP, in r²SCAN+rVV10 without spin, then relaxed each glass's atoms and volume at 0 K. Springs kept the hot anions from pairing. So fast a quench leaves more disorder than a real glass has, and the composition may really crystallise or unmix.", "cell": "Number 3 of 6. One cell's values scatter about the glass's.", "atoms_in_the_cell": {"Ge": 8, "Hf": 10, "O": 64, "Si": 14}, "structure": {"method": "A learned potential's quench, last relaxed in r²SCAN+rVV10 by our DFT code.", "cubic_cell_side_angstrom": 11.468, "positions_angstrom": {"Ge": [[6.68, 2.66, 1.21], [2.6, 6.37, 11.28], [9.12, 1.91, 8.13], [8.72, 8.59, 1.64], [1.66, 9.36, 3.53], [5.94, 2.17, 8.61], [10.22, 5.22, 2.63], [5.52, 4.89, 10.36]], "Hf": [[1.73, 2.9, 8.99], [8.3, 6.27, 11.29], [5.92, 10.73, 1.93], [3.37, 1.55, 1.04], [11.27, 5.87, 9.21], [9.75, 3.23, 11.26], [6.2, 5.9, 2.4], [9.18, 0.39, 2.13], [9.01, 1.16, 5.31], [1.78, 0.03, 10.05]], "O": [[2.99, 8.26, 3.3], [10.97, 6.74, 2.98], [0.65, 9.99, 10.69], [5.09, 1.9, 7.12], [7.55, 2.67, 8.23], [9.62, 7.7, 0.46], [4.68, 10.96, 5.31], [9.85, 1.98, 1.24], [6.39, 5.31, 0.38], [1.02, 9.38, 1.92], [3.52, 10.94, 9.38], [9.86, 2.42, 6.65], [7.55, 7.22, 1.9], [7.37, 7.87, 10.62], [6.1, 7.84, 8.34], [7.68, 3.07, 11.33], [0.36, 3.66, 11.33], [5.12, 3.39, 9.58], [9.33, 9.14, 7.02], [7.73, 9.86, 8.95], [5.52, 9.61, 10.26], [2.79, 3.04, 7.38], [7.12, 1.07, 1.82], [7.07, 0.85, 5.29], [9.86, 2.05, 9.65], [5.94, 5.86, 4.34], [8.79, 2.4, 3.76], [3.3, 1.65, 5.12], [4.49, 3.93, 5.52], [9.82, 7.28, 5.3], [6.91, 3.85, 2.63], [9.47, 8.86, 3.19], [4.95, 9.06, 1.75], [8.98, 5.01, 3.84], [1.36, 6.58, 10.12], [9.59, 5.27, 10.12], [4.76, 0.08, 0.26], [0.08, 4.13, 2.51], [7.89, 10.13, 1.38], [5.95, 0.65, 9.45], [6.87, 5.56, 9.38], [9.82, 0.04, 3.97], [9.3, 4.94, 1.16], [10.8, 7.09, 7.77], [0.93, 1.18, 8.72], [2.01, 5.33, 1.07], [4.97, 2.8, 1.01], [5.9, 5.53, 6.98], [4.21, 0.46, 2.82], [6.57, 10.3, 3.73], [1.71, 0.16, 0.72], [2.71, 1.91, 10.57], [3.95, 5.66, 10.38], [2.95, 7.91, 0.52], [8.83, 0.21, 7.39], [2.22, 10.87, 4.22], [0.4, 4.24, 8.49], [8.26, 6.69, 7.37], [6.93, 10.03, 6.43], [2.14, 2.82, 1.79], [4.42, 6.49, 2.05], [10.51, 10.82, 1.16], [7.14, 3.81, 5.31], [0.38, 8.73, 4.51]], "Si": [[10.53, 7.93, 4.0], [3.89, 2.62, 6.28], [6.8, 6.42, 7.97], [5.84, 4.8, 5.54], [6.3, 10.9, 5.2], [3.6, 0.25, 4.36], [8.18, 10.17, 7.46], [6.67, 8.78, 9.54], [7.97, 3.75, 3.93], [3.8, 7.97, 1.92], [9.56, 7.55, 6.86], [0.55, 10.41, 0.79], [4.91, 11.09, 10.16], [1.14, 3.97, 1.28]]}}, "density": {"method": "The volume that VASP's r²SCAN+rVV10 gave after the learned potential's quench.", "known_error": "It was 4% from the measured density (root mean square) in 45 oxide glasses and dense films.", "caution": "Some of these results are doubtful; see the notes after them.", "g_per_cm3": 4.17, "notes_on_the_results": {"caution": ["In this cell, 7.3% of the volume lies over 2.2 Å from any atom, where another cell of this glass has 1%. Such holes can put the density, the conductivity and the dielectric constants far under a dense film's."]}}, "thermal_conductivity": {"method": "Calculated by the harmonic theory of Allen and Feldman, in r²SCAN+rVV10 without spin, by our plane-wave PAW DFT code. That relaxed the cell's atoms again at its volume, to 0.003 eV/Å, and found its force constants by perturbation theory, at 500 eV and Γ. They were interpolated to 4×4×4 wavevectors, with the long-ranged forces of the Born charges. A mode's diffusivity sums its couplings to the others by the heat flux, and we gave that sum's delta function a Gaussian's standard deviation of 1.3 meV, which is four spacings of the lower half of the modes. The modes have Bose–Einstein statistics, and the structure is frozen at every temperature. Anharmonicity, the long free paths of sound waves, any electrons' heat and a film's interfaces are left out.", "known_error": "It usually reads low, and it failed its check on films. For about 55 bulk oxide glasses at room temperature, it gave a median 0.8 of the measured value, and 0.65 to 1.1 for eight in ten. About a quarter of those were measured as diffusivities, which we multiplied by our own heat capacities. For 19 oxide and nitride films the median was 0.8 too, but that range was 0.5 to 1.6, and it predicted the changes between one laboratory's films no better than assuming none. In–Zn and In–Ga–Zn oxides read 0.45 to 0.75, and no oxide of Hf or Zr could be checked. Other temperatures are nearly unchecked, and the cold values can be much lower still, as Si₃N₄'s was at 100 K.", "cautions": ["Some of these results are doubtful; see the notes after them."], "at_300_k_w_per_m_k": 0.546, "along_x_y_and_z_at_300_k_w_per_m_k": [0.541, 0.554, 0.543], "by_temperature_w_per_m_k": {"100 K": 0.328, "150 K": 0.417, "200 K": 0.475, "250 K": 0.515, "300 K": 0.546, "400 K": 0.589, "500 K": 0.616, "600 K": 0.633}, "notes_on_the_results": {"cautions": ["In this cell, some interpolated modes away from Γ are imaginary, and are left out."]}}, "dielectric_response": {"method": "Perturbation theory in r²SCAN+rVV10 by our DFT code, on a shifted 2×2×2 mesh, with the ions' part from the harmonic modes at Γ. One soft mode can dominate that part in a cell.", "known_error": "These weren't themselves checked against measurements. In 356 oxide cells both constants were a median 2% above those of a method in VASP, whose static constant erred by about 25% against measured oxides. That one was 1.6 to 1.8 times too high for five of nine films with much La or Zr, and only 0.4 to 0.6 of the four highest measured constants, those of Nb₂O₅, SrTa₂O₆, LaLuO₃ and a bismuth borate.", "electronic_dielectric_constant": 2.62, "static_dielectric_constant": 6.73, "mean_born_charges_e": {"Ge": 3.34, "Hf": 4.25, "O": -1.82, "Si": 3.37}}, "run_times": ["r²SCAN+rVV10 relaxation, perturbation theory with a field and Allen–Feldman sums in our DFT code (96 atoms): 647 s on 16 vCPUs (AMD EPYC)."]}